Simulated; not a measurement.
{"formula": "Ca2Mg2As3", "space_group": "C2/m", "property": "surface energy and band edges", "of": {"face": "(1 0 0)", "termination": "Ca, with As at 1.46 Å beneath it as cut"}, "method": {"name": "r²SCAN on a slab, with HSE06 for the band edges that are marked so", "program": "dft", "known_error": "In our tests on ten faces, ionisation energies were on average 0.4 eV off in HSE06 and 0.8 in r²SCAN, and up to 1.1 and 1.7 too low (MgO), and seven faces' affinities 0.3 and 0.4 eV off on average, and up to 0.9 and 1.2; the surface energy is untested."}, "notes": ["The band edges are the crystal's own, and leave out the face's states in the gap.", "The cut isn't flat, but goes round some atoms.", "The cut breaks 15.5 Ca–As (2.96 to 3.09 Å) bonds per nm², for the two new faces together.", "The slab is bare and stoichiometric. A learned potential (PET-OMat) chose its cut and starting positions, from which r²SCAN relaxed it, with its middle held. A reconstruction may have been missed."], "structure": {"cell": {"a": 15.812, "b": 4.328, "c": 11.949, "beta": 125.87}, "sites": [["Ca", "4i", 0.1178, 0, 0.4683], ["Ca", "4i", 0.2314, 0, 0.8289], ["Mg", "4i", 0.0876, 0, 0.1591], ["Mg", "4i", 0.4527, 0, 0.1828], ["As", "4i", 0.1261, 0, 0.9732], ["As", "4i", 0.3456, 0, 0.6874], ["As", "4i", 0.4174, 0, 0.3791]], "relaxed_in": "r²SCAN", "starting_structure": "a calculated one from the Alexandria database", "slab": {"atoms": 42, "thickness_A": 19.2, "surface_cell": {"a": 4.33, "b": 11.95, "gamma": 90.0}}}, "values": {"surface_energy_J_per_m2": 0.69, "ionisation_energy_eV": 2.35, "electron_affinity_eV": 1.62, "ionisation_energy_hse06_eV": 2.53, "electron_affinity_hse06_eV": 1.49, "gap_at_face_eV": 0.59, "filled_surface_states_above_valence_top_eV": 0.15, "tensile_surface_stress_averaged_over_directions_N_per_m": 0.0, "outer_atoms_move_out_from_slab_middle_A": {"Ca": -0.38}}, "ground_state": {"method": "r²SCAN", "program": "dft", "energy_above_hull_meV_per_atom": 45, "magnetic_order": "none"}, "notes_on_the_results": {"notes": ["The remaining notes are on the crystal's structure and ground state.", "At its size, the gap in r²SCAN is typically 20 to 40% too narrow, by our tests, and can be under half the real one."]}, "run_times": {"this_property": ["The learned potential PET-OMat, first guess at the structure, which DFT may not use (14 atoms): 10 s on 4 vCPUs (AMD EPYC).", "The learned potential PET-OMat, screening and relaxations of candidate slabs, 3 runs (at most 128 atoms): from 43 s (1 face) to 4.9 min (14 faces) on 16 vCPUs, summing to 6.5 min.", "r²SCAN relaxation in a fixed cell, 6 runs (cell with vacuum): from 21 s (28 atoms, 12 k-points, 5 steps) to 3.3 min (112 atoms, 4 k-points, 6 steps) on 16 vCPUs, summing to 5.8 min.", "r²SCAN single point, 10 runs: from 11 s (14 atoms, 126 k-points) to 70 s (112 atoms, 9 k-points, cell with vacuum) on 16 vCPUs, summing to 4.5 min.", "r²SCAN single point, 2 runs (28 atoms, 8 k-points, cell with vacuum): 70 to 75 s each on 4 vCPUs (Intel Xeon).", "r²SCAN single point with band energies, 3 runs (cell with vacuum): from 53 s (42 atoms, 21 k-points, bands at 21 k-points) to 2.8 min (112 atoms, 9 k-points, bands at 14 k-points) on 16 vCPUs, summing to 5.2 min.", "r²SCAN single point with band energies, 2 runs (14 atoms, bands at 1 k-point): 24 s (54 k-points) and 29 s (81 k-points) on 4 vCPUs (Intel Xeon).", "HSE06 single point with band energies (14 atoms, 54 k-points, bands at 7 k-points): 55 s on 16 vCPUs (AMD EPYC).", "HSE06 single point, 3 runs (cell with vacuum): from 80 s (28 atoms, 8 k-points) to 3.7 min (70 atoms, 4 k-points) on 16 vCPUs (AMD EPYC), summing to 6.5 min.", "Together these used 8.0 vCPU-hours.", "These runs were for 3 cuts of its faces together."]}}